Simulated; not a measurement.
{"formula": "LaCuZn", "space_group": "Pmma", "property": "relaxed structure and formation energy", "method": {"name": "r²SCAN", "program": "dft", "known_error": "On alloys and other crystals with few anions or none in our tests, it missed measured formation enthalpies by 0.05 eV per atom and volumes by 1.5% on average. Its competing phases and elements may have used any of our builds. Put on one zero, their energies agreed within 0.13 meV per atom in nine of ten, but about one magnetic run in fifty ended in another state."}, "notes": ["A learned potential took the relaxation's first steps, and DFT finished it. No distortion of lower symmetry was looked for, except any that an order of spins or orbitals brings, so the crystal may be unstable against one.", "The hull is built from a list of measured and predicted phases of these elements, in the same method. Most of those were relaxed by a learned potential and then loosely by DFT, which in a few left the potential's cell as it was.", "In our tests the cohesive energies of 22 transition metals missed by 0.4 eV per atom on average, and a compound carries its elements' errors in proportion.", "The states at the Fermi level are averaged over about 0.1 eV.", "The formation energy is relative to double hcp La, fcc Cu and hcp Zn."], "structure": {"cell": {"a": 4.469, "b": 3.75, "c": 7.735}, "sites": [["La", "2e", 0.25, 0, 0.2336], ["Cu", "2f", 0.25, 0.5, 0.914], ["Zn", "2f", 0.25, 0.5, 0.5825]], "relaxed_in": "r²SCAN", "before_relaxation": {"source": "a calculated one from the Alexandria database", "space_group": "Pmma", "cell": {"a": 4.52, "b": 3.747, "c": 7.779}, "sites": [["La", "2e", 0.25, 0, 0.2319], ["Cu", "2f", 0.25, 0.5, 0.9151], ["Zn", "2f", 0.25, 0.5, 0.5832]]}}, "values": {"formation_energy_eV_per_atom": -0.282, "energy_above_hull_meV_per_atom": 15, "cohesive_energy_eV_per_atom": 3.38, "band_gap_eV": 0.0, "states_at_fermi_level_per_eV_per_atom": 0.74, "unenhanced_sommerfeld_coefficient_mJ_per_K2_per_mol_of_atoms": 1.76, "density_g_per_cm3": 6.86, "volume_Å3_per_atom": 21.61, "magnetic_order": "none", "dimensions_of_bonding": 3, "is_polar": false, "nearest_neighbours_Å": {"Cu–Zn": 2.56, "La–Cu": 3.1}, "neighbours": {"La": "6 Cu (2 at 3.10 and 4 at 3.13 Å), 6 Zn (4 at 3.25 and 2 at 3.29 Å) and 2 La at 3.75 Å", "Cu": "1 Zn at 2.56 Å, 2 Cu at 2.60 Å and 6 La (2 at 3.10 and 4 at 3.13 Å)", "Zn": "1 Cu at 2.56 Å, 2 Zn at 2.57 Å and 6 La (4 at 3.25 and 2 at 3.29 Å)"}, "lowest_mixture_of_other_formulas": [{"formula": "LaCu2", "space_group": "P6/mmm", "share_of_atoms": 0.5, "formation_energy_eV_per_atom": -0.195, "structure_is_from": "the Materials Project"}, {"formula": "LaZn2", "space_group": "Imma", "share_of_atoms": 0.5, "formation_energy_eV_per_atom": -0.4, "structure_is_from": "the Materials Project"}], "energy_above_that_mixture_meV_per_atom": 15}, "notes_on_the_results": {"notes": ["Another structure of this formula, one from Alexandria in space group Pnma, lies 8 meV per atom below the crystal. That structure has a formation energy of −0.290 eV per atom and 20.9 Å³ per atom, and is listed with 12 atoms in its primitive cell. On its own mesh of k-points, that structure's gap is zero in r²SCAN.", "No lower state came from starting with parallel or opposed spins."]}, "run_times": {"relaxation_and_ground_state": ["The learned potential PET-MAD, first guess at the structure, which DFT may not use (6 atoms): 14 s on 4 vCPUs (AMD EPYC).", "r²SCAN single point, 11 runs: from 8 s (6 atoms, 240 k-points, light settings) to 31 s (12 atoms, 120 k-points, spin-polarised, light settings) on 4 vCPUs (AMD EPYC), summing to 3.0 min.", "r²SCAN single point, 2 runs (12 atoms, spin-polarised, light settings): 12 s (126 k-points) and 14 s (128 k-points) on 16 vCPUs (AMD EPYC).", "r²SCAN relaxation (6 atoms, 280 k-points, 7 steps): 22 s on 4 vCPUs (AMD EPYC).", "r²SCAN relaxation (6 atoms, 700 k-points, 5 steps): 14 s on 16 vCPUs (AMD EPYC).", "r²SCAN single point with band energies (6 atoms, 336 k-points, bands at 293 k-points): 9 s on 16 vCPUs (AMD EPYC).", "Together these used 28 vCPU-minutes."]}}